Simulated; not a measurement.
{"formula": "ZnGa2O4", "space_group": "Fd-3m", "property": "the electronic and static permittivities, Born charges and optical vibrations at Γ", "method": {"name": "the dielectric response, starting from the crystal as relaxed in PBE", "program": "our DFT code", "run_in": "PBE", "as_run": ["Our DFT code calculated the response to a field and the vibrations at Γ by perturbation theory in PBE, for the relaxed crystal."], "by_quantity": ["birefringence: PBE, of the electrons alone, at long wavelengths; in size", "refractive index: PBE, of the electrons alone, at long wavelengths"], "in_general": "Perturbation theory gives the electronic permittivity and, except in most magnets, the Born charges. Where it can't take the ground state's functional, another stands in. Harmonic vibrations give the ions' part. Against measurements, r²SCAN's electronic permittivity was typically 5% off (HSE06's 2%), at worst 31% high or 66% low, and the top frequency 3%. Across 120 crystals, r²SCAN's static permittivity was typically 4% off below 20, and 21% above. Our DFT code gives the electrons' response and force constants. A repeat uses VASP. Our own scripts take slopes where runs give only forces or Berry phases, impose symmetry and sum rules, find the modes, and apply Gonze and Lee's formulas."}, "notes": ["Our DFT code calculated the response to a field and the vibrations at Γ by perturbation theory in PBE, for the relaxed crystal."], "values": {"electronic_permittivity": 4.29, "static_permittivity": 12.0, "refractive_index": 2.072, "birefringence": 0, "lowest_optical_vibration_at_Γ_in_cm⁻¹": 124, "highest_vibration_at_Γ_without_the_longitudinal_shift_in_cm⁻¹": 660, "highest_vibration_at_Γ_with_the_longitudinal_shift_in_cm⁻¹": 660}, "structure": {"origin_choice": 2, "cell": {"a": 8.448}, "sites": [["Zn", "8a", 0.125, 0.125, 0.125], ["Ga", "16d", 0.5, 0.5, 0.5], ["O", "32e", 0.2616, 0.2616, 0.2616]], "relaxed_in": "PBE", "starting_structure": "a calculated one from the Materials Project"}, "notes_on_the_results": {"notes": ["Electronic permittivity ε∞, with the ions held: 4.29. Well below the gap and above the vibrations, the mean gives a refractive index of 2.072.", "Born charges in e, as means over directions: Zn +2.30, Ga +3.10 (principal values +2.79, +2.79 and +3.70), O −2.12 (principal values −2.39, −1.99 and −1.99).", "Static permittivity, with the ions free and the cell held: 12.0. Of the 7.67 that the ions add to the mean, 4.78 comes from the vibration at 367 cm⁻¹ (kinetic energy 64% O and 36% Ga) and 2.11 from that at 309 cm⁻¹ (67% Ga, 19% Zn and 14% O). The lowest vibration that adds 0.1 or more is at 163 cm⁻¹ (55% Zn and 38% Ga), and adds 0.32. The polar vibrations' mean frequency, weighted by what each adds and taken over inverse squares, is 328 cm⁻¹.", "Optical vibrations at Γ, without the longitudinal shift, in cm⁻¹: 124 (×3), 163* (×3), 173 (×3), 201 (×2), 307 (×3), 309* (×3), 341 (×2), 367* (×3), 381, 390 (×3), 427 (×3), 515 (×2), 516* (×3), 563 (×3), 647, 660. Those marked * are infrared-active. The lowest one's kinetic energy is 95% Ga, and the highest one's 100% O. With the field that a long polar wave brings, the polar vibrations reach 622 cm⁻¹ at most, so the highest frequency is still the 660 of one that isn't polar."]}, "run_times": {"this_calculation": ["Our DFT code, PBE DFPT Γ-point phonons, permittivity and Born charges with their ground state (14 atoms, 5×5×5 k-mesh, 6×6×6 k-mesh for the field's response in a reduced basis): 1.8 min on 16 vCPUs (Intel Xeon)."]}}